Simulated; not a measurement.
{"formula": "MgGa2TeSe3", "space_group": "P1", "property": "surface energy and band edges", "of": {"face": "(1 0 0)", "terminations": ["Se, with Mg at 0.80 Å beneath it as cut", "Te, with Ga at 0.63 Å beneath it as cut"]}, "method": {"name": "r²SCAN+rVV10 on a slab", "program": "dft"}, "notes": ["The cut breaks 2.7 Ga–Se (2.43 Å) and 2.7 Mg–Te (2.79 Å) bonds per nm², for the two new faces together.", "The slab's two sides differ, so its energy and stress are their means, and any pair of numbers is in the order of the terminations.", "The slab is bare and stoichiometric. A learned potential (PET-OMat) chose its cut.", "The values leave out spin–orbit coupling.", "The remaining notes are on the crystal's structure and ground state.", "The gap in r²SCAN+rVV10 is typically 20 to 30% too narrow, by our tests.", "With spin–orbit coupling a gap in r²SCAN+rVV10 is usually too narrow, so it needn't be nearer the real one than the gap without."], "caution": "Some of these results are doubtful; see the notes after them.", "structure": {"cell": {"a": 5.793, "b": 5.902, "c": 6.788, "alpha": 114.2, "beta": 114.46, "gamma": 91.08}, "sites": [["Mg", "1a", 0, 0, 0], ["Ga", "1a", 0.2162, 0.741, 0.4792], ["Ga", "1a", 0.4719, 0.5121, 0.9875], ["Te", "1a", 0.5948, 0.1405, 0.7038], ["Se", "1a", 0.0963, 0.6036, 0.7213], ["Se", "1a", 0.3761, 0.402, 0.2564], ["Se", "1a", 0.8447, 0.8723, 0.2533]], "relaxed_in": "r²SCAN+rVV10", "starting_structure": "a calculated one from the Open Quantum Materials Database", "slab": {"atoms": 28, "thickness_A": 20.5, "surface_cell": {"a": 5.9, "b": 6.79, "gamma": 114.2}}}, "values": {"mean_surface_energy_J_per_m2": null, "ionisation_energy_eV": null, "electron_affinity_eV": null}, "ground_state": {"method": "r²SCAN+rVV10", "program": "dft", "energy_above_hull_meV_per_atom": 23, "magnetic_order": "none"}, "notes_on_the_results": {"notes": ["As cut, the slab has an electric field inside, from a polar cut or from charge that passes between its sides, and it wasn't relaxed. Another termination of this face needn't have one. Such a field tilts a slab's levels, and makes its energy depend on its thickness. So its figures are unreliable, and none is given as a value."], "on_the_method": {"known_error": "None applies, since it gives no value."}}, "run_times": {"this_property": ["The learned potential PET-OMat, first guess at the structure, which DFT may not use (7 atoms): 9 s on 4 vCPUs (AMD EPYC).", "The learned potential PET-OMat, screening and relaxations of candidate slabs, 6 runs (at most 128 atoms): from 42 s (1 face) to 2.6 min (12 faces) on 16 vCPUs, summing to 8.6 min.", "r²SCAN+rVV10 single point, 40 runs: from 8 s (14 atoms, 40 k-points) to 6.3 min (56 atoms, 50 k-points, cell with vacuum) on 16 vCPUs, summing to 63 min.", "r²SCAN+rVV10 single point, 5 runs (7 atoms): from 15 s to 16 s (both of those: 60 k-points) on 4 vCPUs (Intel Xeon), summing to 76 s.", "r²SCAN+rVV10 relaxation in a fixed cell, 5 runs (cell with vacuum): from 37 s (42 atoms, 6 k-points, 8 steps) to 17 min (56 atoms, 28 k-points, 20 steps) on 16 vCPUs, summing to 28 min.", "r²SCAN+rVV10 single point with band energies (56 atoms, 15 k-points, bands at 22 k-points, cell with vacuum): 3.1 min on 16 vCPUs (Intel Xeon).", "r²SCAN+rVV10 single point with band energies, 2 runs (7 atoms, bands at 1 k-point): 11 s (45 k-points) and 18 s (4×4×4 k-mesh) on 4 vCPUs (Intel Xeon).", "HSE06 single point with band energies (7 atoms, 4×4×4 k-mesh, bands at 1 k-point): 34 s on 16 vCPUs (AMD EPYC).", "HSE06 single point, 2 runs (42 atoms, cell with vacuum): 93 s (6 k-points) and 12 min (8 k-points) on 16 vCPUs.", "Together these used 31 vCPU-hours.", "These runs were for 12 cuts of its faces together."]}}